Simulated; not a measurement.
{"formula": "KC3O4N3", "space_group": "C2/m", "property": "spin–orbit splittings at the band edges", "method": {"name": "r²SCAN with spin–orbit coupling", "program": "dft", "known_error": "In our tests on 11 semiconductors with no atom heavier than tellurium, r²SCAN's split-off energies were typically 5% under the measured ones (in Carrier and Wei, arXiv:cond-mat/0403409), while its gaps are usually too narrow, and its spin splittings have had only one test against measurement (Sakano et al., arXiv:1205.3005)."}, "notes": ["The bands, and so the gap, were made self-consistent with spin–orbit coupling, with no atom moved.", "The crystal has an inversion, which with time reversal keeps every level twofold, so no band's spins are split.", "Coordinates of k are in the reciprocal axes of the conventional cell.", "The remaining notes are on the crystal's structure and ground state.", "The gap in r²SCAN is typically 20 to 30% too narrow, by our tests."], "structure": {"cell": {"a": 11.751, "b": 9.658, "c": 5.267, "beta": 112.05}, "sites": [["K", "4i", 0.1654, 0, 0.3703], ["C", "4g", 0, 0.4262, 0], ["C", "8j", 0.081, 0.3893, 0.8661], ["O", "8j", 0.0534, 0.1553, 0.8117], ["O", "8j", 0.1917, 0.2518, 0.6901], ["N", "4i", 0.3708, 0, 0.2082], ["N", "8j", 0.1105, 0.2586, 0.7871]], "relaxed_in": "r²SCAN", "starting_structure": "a measured one from the Crystallography Open Database"}, "values": {"r²SCAN_gap_without_the_coupling_eV": 1.11, "r²SCAN_gap_with_the_coupling_eV": 1.11, "valence_top_at": "zone-boundary point k = (1, 0, −0.5)", "conduction_bottom_at": "zone-boundary point k = (1, 0, 0)", "valence_spin_splitting_meV": 0, "valence_spin_splitting_coefficient_α_eV_Å": 0, "conduction_spin_splitting_meV": 0, "conduction_spin_splitting_coefficient_α_eV_Å": 0}, "ground_state": {"method": "r²SCAN", "program": "dft", "energy_above_hull_meV_per_atom": 700, "magnetic_order": "none"}, "notes_on_the_results": {"notes": ["Without the coupling, neither edge is a threefold level that lies clear of the other bands, so no split-off energy is given."]}, "run_times": {"this_property": ["r²SCAN+SOC single point with band energies (22 atoms, 36 k-points, with a search for the band edges over many further k-points): 14 s on 16 vCPUs (AMD EPYC)."]}}